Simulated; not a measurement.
{"formula": "C11H11N3O2", "space_group": "Cc", "property": "spin–orbit splittings at the band edges", "method": {"name": "r²SCAN with spin–orbit coupling", "program": "dft", "known_error": "In our tests on 11 semiconductors with no atom heavier than tellurium, r²SCAN's split-off energies were typically 5% under the measured ones (in Carrier and Wei, arXiv:cond-mat/0403409), while its gaps are usually too narrow, and its spin splittings have had only one test against measurement (Sakano et al., arXiv:1205.3005)."}, "notes": ["The bands, and so the gap, were made self-consistent with spin–orbit coupling, with no atom moved.", "Coordinates of k are in the reciprocal axes of the conventional cell.", "The remaining notes are on the crystal's structure and ground state.", "In a crystal of molecules, the gap in r²SCAN+rVV10 was typically 35 to 45% narrower than by G₀W₀ in our tests."], "values": {"r²SCAN_gap_without_the_coupling_eV": 3.19, "r²SCAN_gap_with_the_coupling_eV": 3.19, "valence_top_at": "zone-boundary point k = (1, 0, 0)", "conduction_bottom_at": "zone-boundary point k = (0.5, 0.5, 0)", "valence_spin_splitting_meV": 0, "valence_spin_splitting_coefficient_α_eV_Å": "under 0.05", "conduction_spin_splitting_meV": 0, "conduction_spin_splitting_coefficient_α_eV_Å": "under 0.05"}, "structure": {"cell": {"a": 22.472, "b": 5.511, "c": 8.043, "beta": 90.75}, "sites": [["C", "4a", 0, 0.0341, 0], ["C", "4a", 0.0055, 0.4142, 0.8487], ["C", "4a", 0.0567, 0.0735, 0.0635], ["C", "4a", 0.0613, 0.4534, 0.9158], ["C", "4a", 0.0883, 0.2852, 0.0239], ["C", "4a", 0.1467, 0.3446, 0.097], ["C", "4a", 0.1778, 0.1578, 0.2061], ["C", "4a", 0.236, 0.2519, 0.2791], ["C", "4a", 0.3102, 0.4471, 0.0894], ["C", "4a", 0.3473, 0.1255, 0.993], ["C", "4a", 0.4737, 0.2954, 0.3919], ["H", "4a", 0.0761, 0.062, 0.6458], ["H", "4a", 0.0852, 0.3815, 0.3877], ["H", "4a", 0.1487, 0.1092, 0.309], ["H", "4a", 0.1845, -0.0115, 0.1374], ["H", "4a", 0.2306, 0.4369, 0.3234], ["H", "4a", 0.2506, 0.1392, 0.3831], ["H", "4a", 0.2995, 0.3663, 0.6181], ["H", "4a", 0.3741, 0.0024, 0.9209], ["H", "4a", 0.3958, 0.4567, 0.3844], ["H", "4a", 0.4755, 0.3724, 0.0333], ["H", "4a", 0.4851, 0.0442, 0.764], ["O", "4a", 0.1701, 0.4569, 0.5739], ["O", "4a", 0.4194, 0.3237, 0.3264], ["N", "4a", 0.2837, 0.2563, 0.1588], ["N", "4a", 0.3071, 0.0478, 0.0988], ["N", "4a", 0.3506, 0.3703, 0.9825]], "relaxed_in": "r²SCAN+rVV10", "starting_structure": "a measured one from the Crystallography Open Database"}, "ground_state": {"method": "r²SCAN+rVV10", "program": "dft", "energy_above_hull_meV_per_atom": 219, "magnetic_order": "none"}, "notes_on_the_results": {"notes": ["Without the coupling, neither edge is a threefold level that lies clear of the other bands, so no split-off energy is given.", "Spins at the valence edge: the band's two branches lie within 1 meV of each other. Near the zone-boundary point k = (1, 0, 0) they have no splitting that is linear in k, or one with a coefficient under 0.05 eV Å.", "Spins at the conduction edge: the band's two branches lie within 1 meV of each other. Near the zone-boundary point k = (0.5, 0.5, 0) they have no splitting that is linear in k, or one with a coefficient under 0.05 eV Å.", "The remaining notes are on the crystal's structure and ground state.", "Its volume ends 6% smaller than in the measured structure from which it began. The calculation leaves out thermal and zero-point expansion."]}, "run_times": {"this_property": ["r²SCAN single point, 2 runs (54 atoms): 8 s (25 k-points) and 18 s (100 k-points) on 16 vCPUs (AMD EPYC).", "r²SCAN single point with band energies, 2 runs (54 atoms, 25 k-points): 19 s (bands at 40 k-points) and 25 s (bands at 74 k-points) on 16 vCPUs (AMD EPYC).", "r²SCAN+SOC single point with band energies (54 atoms, 25 k-points, with a search for the band edges over many further k-points): 98 s on 16 vCPUs (AMD EPYC).", "Together these used 45 vCPU-minutes."]}}